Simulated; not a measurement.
{"formula": "Sr10Co2Fe3Mo5O30", "space_group": "P-1", "property": "magnetic ground state among collinear orders", "method": {"name": "r²SCAN+U (U = 2.3 eV on Co, 2.5 eV on Fe and 2.7 eV on Mo)", "program": "dft", "known_error": "On oxides and halides with a U in our tests, it told rightly whether a magnet has a net moment or is an antiferromagnet in 158 of 184, missed measured ordered moments by 0.3 μB on average, and gave an order to 10 of 11 that really have none. Its competing phases and elements may have used any of our builds. Put on one zero, their energies agreed within 0.13 meV per atom in nine of ten, but about one magnetic run in fifty ended in another state."}, "notes": ["The moments are spins alone, and a site's is that within a sphere whose radius is about 0.4 of its atom's shortest bond.", "A label such as Fe1 counts that element's sites, in the structure's order.", "In our tests on oxides, the gap in r²SCAN with a U missed measured ones by 0.5 eV on average, and was about as often too wide as too narrow."], "caution": "Some of these results are doubtful; see the notes after them.", "structure": {"cell": {"a": 7.858, "b": 9.673, "c": 9.789, "alpha": 81.48, "beta": 66.18, "gamma": 66.14}, "sites": [["Sr", "2i", 0.0511, 0.1024, 0.298], ["Sr", "2i", 0.148, 0.3008, 0.9013], ["Sr", "2i", 0.2485, 0.5006, 0.4993], ["Sr", "2i", 0.3482, 0.7, 0.0985], ["Sr", "2i", 0.4525, 0.8983, 0.7022], ["Co", "2i", 0.1994, 0.4004, 0.1998], ["Fe", "1a", 0, 0, 0], ["Fe", "2i", 0.3996, 0.8009, 0.4004], ["Mo", "1d", 0.5, 0, 0], ["Mo", "2i", 0.1005, 0.1997, 0.6002], ["Mo", "2i", 0.302, 0.5985, 0.7995], ["O", "2i", 0.048, 0.1121, 0.7933], ["O", "2i", 0.0822, 0.6058, 0.3093], ["O", "2i", 0.0843, 0.5681, 0.7858], ["O", "2i", 0.1169, 0.7971, 0.8927], ["O", "2i", 0.1165, 0.8339, 0.4167], ["O", "2i", 0.1506, 0.291, 0.4057], ["O", "2i", 0.2456, 0.5127, 0.996], ["O", "2i", 0.2854, 0.9664, 0.9849], ["O", "2i", 0.2845, 0.008, 0.5107], ["O", "2i", 0.3158, 0.1954, 0.0906], ["O", "2i", 0.3183, 0.2355, 0.6142], ["O", "2i", 0.3495, 0.6904, 0.6076], ["O", "2i", 0.4474, 0.9112, 0.1948], ["O", "2i", 0.4835, 0.3669, 0.1852], ["O", "2i", 0.4848, 0.4062, 0.711]], "relaxed_in": "r²SCAN+U (U = 2.3 eV on Co, 2.5 eV on Fe and 2.7 eV on Mo)", "starting_structure": "a calculated one from the Materials Project"}, "values": {"magnetic_order": "antiferromagnetic", "kind_of_order_is_decided_in_this_method": true, "net_moment_μB_per_formula_unit": 0.0, "site_moments_μB": {"Co": [2.61, -2.61], "Fe1": [3.53, -3.53], "Fe2": [3.51, -3.51], "Mo2": [0.05, -0.05], "O1": [0.04, -0.04], "O3": [0.03, -0.03], "O4": [0.04, -0.04], "O5": [0.04, -0.04], "O6": [0.03, -0.03], "O8": [0.04, -0.04], "O9": [0.04, -0.04], "O11": [0.04, -0.04], "O12": [0.04, -0.04], "O13": [0.04, -0.04], "O15": [0.04, -0.04]}, "list_of_orders": [{"order": "the ground state's order (spins opposed in none of the Fe2–Fe2 pairs at 5.55 Å, all at 5.57 Å, half of the Co–Fe2 pairs at 5.58 Å, none of the Fe1–Fe2 pairs at 5.59 Å, none of the Co–Co pairs at 5.60 Å, none of the Co–Fe2 pairs at 5.60 Å and all of the Co–Co pairs at 5.64 Å)", "energy_meV_per_magnetic_atom": -6.8}, {"order": "spins opposed in all of the Fe2–Fe2 pairs at 5.55 Å, none at 5.57 Å, half of the Co–Fe2 pairs at 5.58 Å, all of the Fe1–Fe2 pairs at 5.59 Å, all of the Co–Co pairs at 5.60 Å, all of the Co–Fe2 pairs at 5.60 Å and none of the Co–Co pairs at 5.64 Å", "energy_meV_per_magnetic_atom": -6.3}, {"order": "spins opposed in none of the Fe2–Fe2 pairs at 5.55 Å, none at 5.57 Å, all of the Co–Fe2 pairs at 5.58 Å, none of the Fe1–Fe2 pairs at 5.59 Å, all of the Co–Co pairs at 5.60 Å, none of the Co–Fe2 pairs at 5.60 Å and all of the Co–Co pairs at 5.64 Å", "energy_meV_per_magnetic_atom": -4.9}, {"order": "Co opposed to Fe (spins opposed in none of the Fe2–Fe2 pairs at 5.55 Å, none at 5.57 Å, all of the Co–Fe2 pairs at 5.58 Å, none of the Fe1–Fe2 pairs at 5.59 Å, none of the Co–Co pairs at 5.60 Å, all of the Co–Fe2 pairs at 5.60 Å and none of the Co–Co pairs at 5.64 Å)", "energy_meV_per_magnetic_atom": -2.7}, {"order": "parallel spins", "energy_meV_per_magnetic_atom": 0}]}, "ground_state": {"method": "r²SCAN+U", "program": "dft", "energy_above_hull_meV_per_atom": 9}, "notes_on_the_results": {"notes": ["By their coarse meshes of k-points, the list's energies can be several meV off.", "One compound that might be among its lowest competing phases, Sr₂₀CoFe₉Mo₁₀O₆₀ (from the Materials Project, space group P-1, with 200 atoms in its primitive cell), went uncalculated, so the energy above the hull may be too low.", "The lowest calculated mixture of competing phases rests on the fitted energy of Co, with which that metal's compounds are usually off by 0.1 eV for each of its atoms, and seldom by over 0.3. Alloys and other metal-rich compounds of Co are left out in r²SCAN+U, and one of them might lower the mixture.", "Spins are opposed in half of the Fe2–Fe2 pairs at 5.55 Å and in half of the Co–Fe1 pairs at 5.56 Å. The spins form alternating (1 −1 1) layers, 4.6 Å apart.", "This is the lowest state found from 39 collinear starts. The list's distances and energies, per Co or Fe atom, are from rougher runs with fewer k-points, on the structure relaxed from parallel spins. With the two compared states relaxed and with the full k-points, this state lies 7.7 meV per Co or Fe atom below parallel spins. The list leaves out further states, from −3.5 up.", "The electrons with a U may settle in several states, and this is the lowest that a search found in this cell."]}}